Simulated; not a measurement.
{"formula": "Rb3UNp3S8", "space_group": "R-3m", "property": "refractive index and optical absorption", "method": {"name": "r²SCAN+rVV10 by independent particles, moved to HSE06's gap, without excitons, local fields, phonons or spin–orbit coupling", "program": "dft", "known_error": "In our test on PbTe, whose gap spin–orbit coupling nearly closes, this method falsely made it a solar cell of 28% efficiency."}, "notes": ["Spin–orbit coupling, which is left out, splits a partly filled f shell, and may change the gap and this spectrum markedly.", "The onsets share the error of HSE06's gap. We have no test on such magnets, and in our tests on four magnetic dioxides of actinides HSE06 missed the measured gap by 0.3 eV on average.", "Coordinates of k are in the reciprocal axes of the conventional cell.", "The remaining notes are on the crystal's structure and ground state.", "A partly filled 5f shell has several states in r²SCAN, and a calculation can end in one that is up to 0.1 eV per atom above the lowest, with another gap and another ranking of the magnetic orders.", "The ground state's moments on uranium and neptunium are the spins alone, without the orbital moments that spin–orbit coupling brings. The real moments on uranium and neptunium, and their order, may be quite different, or they may vanish.", "r²SCAN puts the filled 5f levels of uranium and neptunium too high and the empty ones too low, so the real gap may be much wider than r²SCAN's.", "With spin–orbit coupling a gap in r²SCAN+rVV10 is usually too narrow, so it needn't be nearer the real one than the gap without.", "r²SCAN+rVV10 can choose the wrong magnetic order, or give one to a crystal that really has none."], "caution": "Some of these results are doubtful; see the notes after them.", "values": {"refractive_index_at_long_wavelengths": 2.41, "electronic_permittivity": 5.8, "refractive_index_at_589_nm": 2.41, "refractive_index_at_589_nm_by_polarisation": {"across c": 2.56, "along c": 2.14}, "birefringence_at_long_wavelengths": 0.506, "birefringence_at_589_nm": 0.423, "abbe_number": null, "onset_of_direct_absorption_at_1_per_μm_eV": 1.35, "onset_above_band_gap_eV": 0.0, "onset_of_direct_absorption_at_10_per_μm_eV": 1.75, "direct_absorption_at_589_nm_per_μm": 15, "efficiency_of_an_ideal_solar_cell_0.5_μm_thick_by_direct_absorption_percent": 32.9}, "structure": {"cell": {"a": 8.26, "c": 22.983}, "sites": [["Rb", "9d", 0.5, 0, 0.5], ["U", "3a", 0, 0, 0], ["Np", "9e", 0.5, 0, 0], ["S", "6c", 0, 0, 0.2683], ["S", "18h", 0.1629, 0.8371, 0.0631]], "relaxed_in": "r²SCAN+rVV10", "starting_structure": "a calculated one from the Alexandria database"}, "ground_state": {"method": "r²SCAN+rVV10", "program": "dft", "energy_above_hull_meV_per_atom": 14, "magnetic_order": "ferromagnetic", "kind_of_order_is_decided_in_this_method": false}, "notes_on_the_results": {"notes": ["Spin–orbit coupling takes much of r²SCAN+rVV10's gap, so this spectrum, which lacks it, may be far from the real one.", "Every transition is moved up by 1.05 eV, which makes the least direct gap 1.35 eV, as in HSE06. That is also its band gap.", "The transition across r²SCAN+rVV10's least direct gap, at the zone-boundary point k = (0, 0.5, 1), is weak: its Kane energy 2|p|²/m is 0.01 eV, as a mean over polarisations (0.02 across c and 0.00 along c). No transition at that point up to 3.0 eV higher has a mean Kane energy of 1 eV.", "Some polarisation reaches 1 per μm at 1.35 eV, and at 1.96 eV all of them do, a spread of 0.61 eV. By axis, it is first reached at 1.35 eV across c and 1.96 eV along c.", "Up to 8 eV, the mean ε₂, smoothed by 0.1 eV, has peaks of 3.8 at 1.8 eV, 3.5 at 2.6 eV, 4.9 at 5.8 eV and 4.9 at 6.5 eV.", "Light of 589 nm lies above the direct gap, so the index there is the real part of a complex one, which we haven't tested and which can change fast with the wavelength. The mean index rises by 0.1115 from 656 to 486 nm, for an Abbe number of 12.5, which doesn't count, since the crystal absorbs at or near those wavelengths.", "Sunlight (AM1.5G) offers 34.6 mA/cm² above the band gap of 1.35 eV, of which a film 500 nm thick on a mirror, with no reflection at its front, absorbs 33.8. With only the radiative loss of a perfect absorber with that gap, a film's efficiency would be 32.9%. That is as uncertain as the absorption near the edge.", "The shift exceeds the gap that it corrects, so the strength of the absorption near the edge is uncertain. Where that absorption is strong, the index is uncertain too, even at long wavelengths. In a magnet one shift for all transitions is crude, and those within an ion's own shell, which colour many such crystals, are missing. With uranium and Np, spin–orbit coupling could lower the edge by anything from almost nothing to about 1.2 eV, and no value from this spectrum is corrected for that. If p, d or f levels of uranium and Np form a band edge, spin–orbit coupling mixes them, which can brighten a weak or forbidden transition, though not one that parity forbids, and can shrink the spread between polarisations. r²SCAN+rVV10 misplaces the f levels of uranium and Np, so the transitions from or to them are unreliable.", "The remaining notes are on the crystal's structure and ground state.", "The magnetic order is undecided, since the lowest states are too close to rank with confidence.", "The magnetic order is in doubt, since the runs that ranked the orders may have filled the orbitals differently."]}, "run_times": {"this_property": ["HSE06 single point with band energies, 2 runs (15 atoms, 16 k-points, bands at 4 k-points, spin-polarised): 5.9 to 28 min each on 16 vCPUs.", "PBEsol+U single point, 6 runs (15 atoms, 9 k-points, spin-polarised): 55 s to 5.7 min each on 4 vCPUs, summing to 20 min.", "PBEsol+U search for the lowest filling of the orbitals (15 atoms, 9 k-points, spin-polarised, light settings): 3.4 min on 4 vCPUs (AMD EPYC).", "r²SCAN+rVV10 single point with independent-particle optics, 2 runs (15 atoms, 108 k-points, spin-polarised): 5.0 min (1 k-point for the optics, 68 empty bands) and 17 min (128 empty bands, k·p interpolation between the k-points) on 16 vCPUs (AMD EPYC).", "Together these used 16 vCPU-hours."]}}